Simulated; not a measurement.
{"material": "amorphous In₀.₅Ta₀.₅O₁.₇₁N₀.₁₉ on 4H-SiC", "family": "amorphous insulators on GaN and silicon carbide", "design": {"channel": "4H-SiC", "host": "In", "guest": "Ta", "share": 0.5, "nitrogen": 0.1}, "what": "one cell of amorphous In₀.₅Ta₀.₅O₁.₇₁N₀.₁₉", "formula": "In18Ta18N6O63", "method": "Quenched from the melt with the learned potential PET-MAD, which also gave the vibrations, and relaxed with its cell in r²SCAN (our DFT code). The gap with vibrations is from one snapshot, so its difference from the gap at rest is noisy. A gap is at Γ. It passes over one filled level for every 20 anions, and up to as many empty ones that are spread over fewer than ten atoms. The optical permittivity is from r²SCAN in VASP.", "check_against_measurements": {"summary": "Barriers for holes were compared with 18 photoemission values from three groups, mostly of simple oxides on GaN. A change of insulator within one group's values was 0.63 eV off, against 1.03 eV for predicting no change, but among the metal oxides alone it was hardly better than predicting no change. Barriers for electrons failed the same check (1.6 eV off, no better than no change), and oxynitrides, the interface's own dipole and the other properties are unchecked.", "properties": {"barrier for holes": {"bar": "missed, with an error in a change of 0.63 eV, where 0.5 was allowed and predicting no change gives 1.03", "least_change_taken_as_resolved": "0.65 eV"}}, "failed": {"barrier for electrons": "an error in a change of 1.63 eV, against a bar of 0.50 and 1.60 for predicting no change"}}, "caveats": ["By our own rule, a cell is partly crystallised if its cations' strongest Bragg peak is over half a perfect crystal's. Glassy ones have 0.15 to 0.4 of it, and some lie between.", "The hybrid's gaps of these glasses can miss those of real films by about 2 eV either way. Silica's is 9.9 eV against a measured 8.9 (Afanas'ev and Stesmans, 2000), and MgO's barriers on GaN are 2.3 eV for holes and 0.1 for electrons, against a measured 1.2 and 2.8 (Supardan and colleagues, 2019)."], "caution": "Some of these results are doubtful; see the notes after them.", "quench_ps": 14.1, "partly_crystallised": false, "density_g_cm3": 7.272, "optical_permittivity_zz": 4.332, "gap_ev": {"r2scan": 2.649, "hse06": 3.522, "dielectric_dependent_pbe0": 4.097, "dielectric_dependent_pbe0_with_vibrations": 4.137}, "cations": {"In": {"anions_around": 5.389, "median_bond_angstrom": 2.153}, "Ta": {"anions_around": 5.667, "median_bond_angstrom": 1.982}}, "largest_force_left_ev_angstrom": 0.045, "structure_from_learned_potential": {"lattice_angstrom": [[11.429, 0.0, 0.0], [0.0, 11.429, 0.0], [0.0, 0.0, 11.429]], "sites_fractional": [["In", 0.6382, 0.8589, 0.359], ["O", 0.6723, 0.2676, 0.9546], ["Ta", 0.4152, 0.1911, 0.3981], ["Ta", 0.6282, 0.8088, 0.6728], ["In", 0.7176, 0.5127, 0.8011], ["O", 0.3262, 0.6741, 0.3818], ["O", 0.7275, 0.0099, 0.4015], ["Ta", 0.073, 0.5369, 0.4491], ["Ta", 0.0873, 0.8155, 0.9144], ["O", 0.9408, 0.86, 0.8646], ["Ta", 0.327, 0.8292, 0.3205], ["O", 0.0779, 0.6797, 0.3125], ["N", 0.1856, 0.9241, 0.3372], ["O", 0.2311, 0.4696, 0.4034], ["O", 0.949, 0.9678, 0.2714], ["O", 0.5032, 0.5494, 0.3731], ["O", 0.0899, 0.4239, 0.046], ["In", 0.2414, 0.2259, 0.7727], ["O", 0.4924, 0.9007, 0.711], ["N", 0.9907, 0.4215, 0.5315], ["O", 0.065, 0.1884, 0.1189], ["Ta", 0.3495, 0.4896, 0.2906], ["O", 0.4615, 0.8875, 0.3879], ["In", 0.0138, 0.3913, 0.8776], ["In", 0.9721, 0.2964, 0.2366], ["O", 0.2776, 0.1277, 0.1042], ["Ta", 0.8765, 0.0713, 0.3942], ["O", 0.263, 0.8177, 0.8915], ["O", 0.8037, 0.7775, 0.3852], ["O", 0.7527, 0.5304, 0.387], ["O", 0.2768, 0.8922, 0.566], ["O", 0.9522, 0.6573, 0.4968], ["Ta", 0.1973, 0.5795, 0.7413], ["O", 0.4451, 0.0893, 0.2728], ["In", 0.3005, 0.6895, 0.0337], ["O", 0.9112, 0.6218, 0.1348], ["O", 0.1068, 0.2249, 0.9017], ["Ta", 0.5711, 0.6498, 0.1045], ["In", 0.8197, 0.3614, 0.586], ["O", 0.6711, 0.1018, 0.7544], ["O", 0.0927, 0.9508, 0.0248], ["O", 0.4917, 0.1717, 0.5435], ["In", 0.9916, 0.8261, 0.3828], ["In", 0.0647, 0.2597, 0.5138], ["O", 0.3436, 0.7068, 0.6955], ["In", 0.1656, 0.0214, 0.4989], ["O", 0.838, 0.1506, 0.9904], ["N", 0.4486, 0.3467, 0.3467], ["In", 0.528, 0.3415, 0.6181], ["O", 0.1727, 0.5963, 0.5779], ["O", 0.1411, 0.1568, 0.6354], ["O", 0.8695, 0.198, 0.5078], ["O", 0.6832, 0.3357, 0.7227], ["Ta", 0.2915, 0.8826, 0.7272], ["Ta", 0.8053, 0.5204, 0.0742], ["O", 0.4769, 0.7077, 0.9787], ["O", 0.6707, 0.5183, 0.1826], ["N", 0.6139, 0.7313, 0.5246], ["O", 0.449, 0.5493, 0.1556], ["O", 0.6255, 0.0794, 0.1248], ["Ta", 0.7828, 0.6464, 0.4901], ["O", 0.6266, 0.6817, 0.7733], ["O", 0.1064, 0.7028, 0.0391], ["O", 0.3141, 0.0444, 0.7615], ["Ta", 0.205, 0.2874, 0.0654], ["In", 0.4595, 0.6105, 0.8161], ["N", 0.0298, 0.4591, 0.2864], ["O", 0.3052, 0.3141, 0.9377], ["O", 0.8624, 0.4971, 0.9134], ["O", 0.4544, 0.5064, 0.6466], ["O", 0.6561, 0.2995, 0.2381], ["Ta", 0.6149, 0.4241, 0.3362], ["O", 0.3435, 0.8166, 0.162], ["In", 0.0001, 0.0837, 0.9486], ["In", 0.4383, 0.6431, 0.5261], ["O", 0.7768, 0.8612, 0.6631], ["In", 0.4939, 0.0825, 0.7557], ["N", 0.9792, 0.9678, 0.5109], ["In", 0.9406, 0.9403, 0.6916], ["O", 0.4788, 0.2712, 0.0975], ["O", 0.2597, 0.1765, 0.4334], ["O", 0.295, 0.5699, 0.8824], ["Ta", 0.0731, 0.5789, 0.1797], ["O", 0.8401, 0.3616, 0.1128], ["O", 0.702, 0.6307, 0.9983], ["Ta", 0.7271, 0.2039, 0.1189], ["O", 0.0806, 0.6645, 0.8064], ["O", 0.5604, 0.4797, 0.8895], ["O", 0.2403, 0.5789, 0.177], ["O", 0.8891, 0.3143, 0.768], ["O", 0.9031, 0.088, 0.7909], ["O", 0.778, 0.5484, 0.6319], ["O", 0.8383, 0.1648, 0.2403], ["In", 0.4917, 0.3204, 0.9216], ["O", 0.6573, 0.359, 0.4835], ["O", 0.039, 0.1686, 0.3575], ["In", 0.1177, 0.0299, 0.2034], ["O", 0.1244, 0.8966, 0.7475], ["O", 0.2739, 0.3607, 0.1909], ["O", 0.1504, 0.4204, 0.7549], ["Ta", 0.4506, 0.1165, 0.1005], ["O", 0.6031, 0.7691, 0.2045], ["O", 0.43, 0.2605, 0.7545], ["Ta", 0.7753, 0.2005, 0.8282], ["O", 0.4718, 0.0868, 0.9418]]}, "structure_after_r2scan": {"lattice_angstrom": [[11.693, -0.175, 0.088], [-0.175, 11.26, -0.181], [0.088, -0.181, 11.132]], "sites_fractional": [["In", 0.6378, 0.8541, 0.3608], ["O", 0.6686, 0.2622, 0.9569], ["Ta", 0.415, 0.1882, 0.4004], ["Ta", 0.6315, 0.8231, 0.6742], ["In", 0.7189, 0.5304, 0.8159], ["O", 0.3353, 0.6849, 0.3731], ["O", 0.7286, 0.0059, 0.4133], ["Ta", 0.0741, 0.5426, 0.4484], ["Ta", 0.0855, 0.8109, 0.9103], ["O", 0.9409, 0.8345, 0.8544], ["Ta", 0.333, 0.8461, 0.3278], ["O", 0.0855, 0.6752, 0.3159], ["N", 0.1832, 0.9265, 0.3339], ["O", 0.2333, 0.4782, 0.4043], ["O", 0.9484, 0.9682, 0.265], ["O", 0.5023, 0.5542, 0.3746], ["O", 0.0944, 0.4281, 0.0424], ["In", 0.2458, 0.2296, 0.7688], ["O", 0.487, 0.902, 0.7035], ["N", 0.984, 0.4312, 0.5363], ["O", 0.0613, 0.1873, 0.1179], ["Ta", 0.352, 0.4912, 0.291], ["O", 0.4684, 0.898, 0.3998], ["In", 0.0155, 0.3902, 0.87], ["In", 0.9682, 0.2914, 0.2437], ["O", 0.27, 0.1224, 0.0931], ["Ta", 0.8767, 0.0652, 0.4007], ["O", 0.2597, 0.8227, 0.8879], ["O", 0.8043, 0.7787, 0.3793], ["O", 0.7438, 0.5417, 0.4011], ["O", 0.2736, 0.8883, 0.5532], ["O", 0.9537, 0.665, 0.4998], ["Ta", 0.2016, 0.576, 0.7399], ["O", 0.4224, 0.0773, 0.2701], ["In", 0.3037, 0.7066, 0.0349], ["O", 0.9255, 0.617, 0.1415], ["O", 0.1068, 0.2274, 0.8989], ["Ta", 0.5738, 0.6407, 0.0938], ["In", 0.8139, 0.3722, 0.5868], ["O", 0.6719, 0.084, 0.7465], ["O", 0.0812, 0.952, 0.0177], ["O", 0.4953, 0.1686, 0.5461], ["In", 0.9956, 0.8246, 0.3709], ["In", 0.0481, 0.2638, 0.5341], ["O", 0.3437, 0.7082, 0.6928], ["In", 0.1607, 0.0256, 0.4997], ["O", 0.8318, 0.1513, 0.9899], ["N", 0.4469, 0.3479, 0.3526], ["In", 0.5339, 0.3471, 0.621], ["O", 0.1742, 0.6076, 0.5774], ["O", 0.1322, 0.1566, 0.6413], ["O", 0.8657, 0.1999, 0.5132], ["O", 0.6858, 0.3359, 0.7298], ["Ta", 0.2909, 0.8841, 0.7193], ["Ta", 0.8137, 0.5187, 0.0813], ["O", 0.4784, 0.7134, 0.9806], ["O", 0.6752, 0.5206, 0.1834], ["N", 0.6081, 0.7382, 0.5283], ["O", 0.4564, 0.5358, 0.1497], ["O", 0.6141, 0.0737, 0.1262], ["Ta", 0.7897, 0.6659, 0.5043], ["O", 0.6204, 0.6988, 0.7765], ["O", 0.1142, 0.7093, 0.0442], ["O", 0.3125, 0.0503, 0.7481], ["Ta", 0.2054, 0.2814, 0.0635], ["In", 0.4596, 0.6131, 0.813], ["N", 0.0397, 0.455, 0.2861], ["O", 0.3063, 0.3161, 0.9366], ["O", 0.8664, 0.489, 0.9153], ["O", 0.4557, 0.51, 0.6448], ["O", 0.6475, 0.3015, 0.2351], ["Ta", 0.6139, 0.4331, 0.3391], ["O", 0.3524, 0.8403, 0.1637], ["In", 0.9933, 0.0889, 0.9481], ["In", 0.436, 0.6537, 0.5261], ["O", 0.7908, 0.8222, 0.6407], ["In", 0.4935, 0.0879, 0.738], ["N", 0.9774, 0.9661, 0.5095], ["In", 0.9416, 0.9238, 0.6883], ["O", 0.4692, 0.2572, 0.0972], ["O", 0.2661, 0.1796, 0.4456], ["O", 0.297, 0.5744, 0.8819], ["Ta", 0.0861, 0.5691, 0.1699], ["O", 0.8413, 0.361, 0.1222], ["O", 0.7159, 0.6304, 0.9959], ["Ta", 0.7214, 0.1972, 0.1242], ["O", 0.0808, 0.6449, 0.8141], ["O", 0.5595, 0.4922, 0.9032], ["O", 0.2503, 0.5839, 0.1728], ["O", 0.8926, 0.2998, 0.7622], ["O", 0.8933, 0.0718, 0.793], ["O", 0.7754, 0.5568, 0.643], ["O", 0.8299, 0.1615, 0.2462], ["In", 0.494, 0.3263, 0.9307], ["O", 0.657, 0.358, 0.4822], ["O", 0.0378, 0.1702, 0.3656], ["In", 0.1171, 0.0292, 0.2005], ["O", 0.125, 0.8892, 0.7427], ["O", 0.273, 0.3596, 0.1919], ["O", 0.1591, 0.4116, 0.7439], ["Ta", 0.4426, 0.0995, 0.0929], ["O", 0.5983, 0.7609, 0.2029], ["O", 0.4364, 0.2663, 0.7588], ["Ta", 0.7715, 0.194, 0.8246], ["O", 0.4673, 0.0691, 0.931]]}, "notes_on_the_results": {"known_limit": "Against 12 measured cases on GaN and SiC, ten of this method's conduction edges were within about 0.8 eV, as often high as low. MgO's was about 3 eV too low, and that of an oxide of Al and Ti 1.5 eV too high. So a change in the barrier for electrons between insulators was no better than predicting none. "}, "run_times": ["r²SCAN and HSE06 on the channel's crystal in our DFT code (8 atoms): 8 s on 16 vCPUs (Intel Xeon).", "melt, quench and vibrations of the glass with PET-MAD, 6 runs (105 atoms): 2,092 to 3,277 s each on 4 vCPUs (AMD EPYC).", "r²SCAN relaxation of the glass in our DFT code, 6 runs (105 atoms): 277 to 630 s each on 16 vCPUs (AMD EPYC, Intel Xeon).", "levels of the glass in our DFT code, once with HSE06 and twice with dielectric-dependent PBE0, 6 runs (105 atoms): 252 to 620 s each on 16 vCPUs (AMD EPYC, Intel Xeon).", "melt and quench of the insulator on the channel with PET-MAD, 10 runs (278 atoms): 960 to 1,869 s each on 16 vCPUs (AMD EPYC, Intel Xeon).", "r²SCAN relaxation of the stack in our DFT code, 10 runs (374 atoms): 170 to 599 s each on 16 vCPUs (AMD EPYC, Intel Xeon)."]}